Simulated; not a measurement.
{"formula": "Y2Pt8Sb", "space_group": "Amm2", "property": "Mössbauer parameters", "of": {"nucleus": "121Sb"}, "method": {"name": "r²SCAN", "program": "dft", "known_error": "In our tests its isomer shifts missed 16 measured ones by 0.5 mm/s on average, and its quadrupole couplings missed 83 measured ones of various elements, three of them Sb's, by 10% in the median."}, "notes": ["The parameters are for atoms at rest. Velocities are for the γ ray of 37.13 keV. The coupling is eQVzz, for the ground level's tabulated quadrupole moment Q of −543 mb (Stone, IAEA, INDC(NDS)-0833, 2021).", "The isomer shift is against InSb, from the density at the nucleus by a straight line that is fitted to the measured shifts of 16 sites. In our tests that line put InSb itself at +0.47 mm/s, and not at zero. How well it ranks similar crystals hasn't been tested.", "Spin–orbit coupling is left out, which can move the gradients at and beside Pt and Sb. In our tests it moved some heavy elements' by next to nothing, and Bi's in Bi₂Se₃ by over half."], "structure": {"cell": {"a": 4.259, "b": 17.435, "c": 5.702}, "sites": [["Y", "4d", 0, 0.1318, 0], ["Pt", "2a", 0, 0, 0.3841], ["Pt", "2b", 0.5, 0, 0.0855], ["Pt", "4d", 0, 0.2034, 0.4686], ["Pt", "4e", 0.5, 0.1169, 0.4008], ["Pt", "4e", 0.5, 0.2405, 0.7205], ["Sb", "2b", 0.5, 0, 0.6617]], "relaxed_in": "r²SCAN", "starting_structure": "a guess, made by putting other elements into a structure that a learned potential had relaxed, and scaling its cell"}, "values": {"sites": {"Sb": {"isomer_shift_mm_per_s": 2.13, "quadrupole_coupling_mm_per_s": 5.51, "Vzz_1e21_V_per_m2": -12.6, "asymmetry": 0.61, "Vzz_axis": "along c (towards a neighbouring Pt)"}}}, "ground_state": {"method": "r²SCAN", "program": "dft", "energy_above_hull_meV_per_atom": 88, "magnetic_order": "none"}, "notes_on_the_results": {"notes": ["By Löwdin's projections, Sb's valence shell holds 1.56 s and 3.40 p electrons, of which the p orbital along the axis of Vzz holds 1.15 electrons, and the two across it 1.12 each on average. These counts move charge from anions to cations, so they compare only between sites with like neighbours, and to about 0.03 electron. In our tests an imbalance of under 0.2 electron followed the gradient poorly. In a few test crystals an s electron was worth about −19 mm/s of shift, and a p electron +1."]}, "run_times": {"this_property": ["r²SCAN single point with electric field gradients (11 atoms, 936 k-points): 44 s on 16 vCPUs (Intel Xeon).", "r²SCAN single point with electric field gradients (11 atoms, 384 k-points): 77 s on 4 vCPUs (Intel Xeon).", "r²SCAN single point (11 atoms, 384 k-points): 1.9 min on 4 vCPUs (Intel Xeon).", "Together these used 25 vCPU-minutes."]}}